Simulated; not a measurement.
{"formula": "Cd4Te3S", "space_group": "Pmm2", "property": "relaxed structure and formation energy", "method": {"name": "r²SCAN+rVV10", "program": "dft", "known_error": "On compounds with a large volume per atom in our tests, it missed measured formation enthalpies by 0.06 eV per atom and volumes by 1.7% on average. Its competing phases and elements may have used one too. Put on one zero, their energies agreed within 0.13 meV per atom in nine of ten, but about one magnetic run in fifty ended in another state."}, "notes": ["A learned potential took the relaxation's first steps, and DFT finished it. No distortion of lower symmetry was looked for, except any that an order of spins or orbitals brings, so the crystal may be unstable against one.", "The values with spin–orbit coupling rest on a further run, with no atom moved. All the others leave it out.", "The hull is built from a list of measured and predicted phases of these elements, in the same method. Most of those were relaxed by a learned potential and then loosely by DFT, which in a few left the potential's cell as it was.", "A label such as Cd1 counts that element's sites, in the structure's order.", "The formation energy is relative to hcp Cd, trigonal Te and orthorhombic S₈.", "Without spin–orbit coupling, a narrow gap in r²SCAN+rVV10 of a compound of Sb, Te, Hg or Tl can be too wide as well as too narrow.", "With spin–orbit coupling a gap in r²SCAN+rVV10 is usually too narrow, so it needn't be nearer the real one than the gap without."], "values": {"formation_energy_eV_per_atom": -0.563, "energy_above_hull_meV_per_atom": 21, "cohesive_energy_eV_per_atom": 2.55, "band_gap_eV": 0.93, "gap_is_direct": true, "least_direct_gap_eV": 0.93, "density_g_per_cm3": 5.62, "volume_Å3_per_atom": 31.93, "magnetic_order": "none", "formation_energy_with_spin_orbit_eV_per_atom": -0.557, "band_gap_with_spin_orbit_eV": 0.75, "least_direct_gap_with_spin_orbit_eV": 0.75, "dimensions_of_bonding": 3, "is_polar": true, "nearest_neighbours_Å": {"Cd–S": 2.56, "Cd–Te": 2.79}, "neighbours": {"Cd1": "4 Te (2 at 2.79 and 2 at 2.81 Å) [CdTe₄ tetrahedron, angles 106 to 116°]", "Cd2": "2 S at 2.60 Å and 2 Te at 2.82 Å [CdS₂Te₂ tetrahedron, angles 99 to 120°]", "Cd3": "1 S at 2.56 Å and 3 Te (2 at 2.81 and 1 at 2.84 Å) [CdSTe₃ tetrahedron, angles 106 to 113°]", "Te1": "4 Cd (2 at 2.81 and 2 at 2.84 Å)", "Te2": "4 Cd (1 at 2.79, 2 at 2.81 and 1 at 2.82 Å)", "S": "4 Cd (2 at 2.56 and 2 at 2.60 Å)"}, "lowest_mixture_of_other_formulas": [{"formula": "CdTe", "space_group": "F-43m", "share_of_atoms": 0.75, "formation_energy_eV_per_atom": -0.517, "structure_is_from": "the Materials Project"}, {"formula": "CdS", "space_group": "P6_3mc", "share_of_atoms": 0.25, "formation_energy_eV_per_atom": -0.786, "structure_is_from": "the Materials Project"}], "energy_above_that_mixture_meV_per_atom": 21}, "structure": {"cell": {"a": 4.493, "b": 9.017, "c": 6.305}, "sites": [["Cd", "1a", 0, 0, 0], ["Cd", "1b", 0, 0.5, 0.0561], ["Cd", "2h", 0.5, 0.2697, 0.4989], ["Te", "1c", 0.5, 0, 0.2673], ["Te", "2g", 0, 0.2628, 0.7653], ["S", "1d", 0.5, 0.5, 0.2623]], "relaxed_in": "r²SCAN+rVV10", "before_relaxation": {"source": "a calculated one, made by putting other elements into a structure from the Materials Project or the Crystallography Open Database and relaxing it with the learned potential PET-OMat", "space_group": "Pmm2", "cell": {"a": 4.563, "b": 9.148, "c": 6.427}, "sites": [["Cd", "1a", 0, 0, 0], ["Cd", "1b", 0, 0.5, 0.0516], ["Cd", "2h", 0.5, 0.2696, 0.4981], ["Te", "1c", 0.5, 0, 0.2648], ["Te", "2g", 0, 0.262, 0.7634], ["S", "1d", 0.5, 0.5, 0.2618]]}}, "notes_on_the_results": {"notes": ["Through its 4 Te, Cd1 shares corners with 12 Cd (Cd–Te–Cd 106 to 110°). Through its 2 Te and 2 S, Cd2 shares corners with 12 Cd (Cd–S/Te–Cd 107 to 120°). Through its 3 Te and 1 S, Cd3 shares corners with 12 Cd (Cd–S/Te–Cd 106 to 118°).", "Another structure of this formula, one from Alexandria in space group Pmn2_1, lies 7 meV per atom below the crystal. That structure has a formation energy of −0.570 eV per atom and 32.0 Å³ per atom, and is listed with 16 atoms in its primitive cell. On its own mesh of k-points, that structure's gap is 1.2 eV in r²SCAN+rVV10.", "No moments survive from a start with parallel spins.", "The band gap is direct, at Γ."]}, "run_times": {"relaxation_and_ground_state": ["r²SCAN+rVV10 single point, 4 runs (8 atoms): from 8 s (48 k-points) to 22 s (192 k-points) on 4 vCPUs (AMD EPYC), summing to 66 s.", "r²SCAN+rVV10 relaxation (8 atoms, 80 k-points, 5 steps): 9 s on 16 vCPUs (AMD EPYC).", "r²SCAN+rVV10 single point with band energies (8 atoms, 96 k-points, bands at 108 k-points): 14 s on 16 vCPUs (AMD EPYC).", "r²SCAN+rVV10 single point with band energies, 2 runs (8 atoms, 96 k-points): 13 s (bands at 4 k-points) and 14 s (bands at 7 k-points) on 4 vCPUs (AMD EPYC).", "r²SCAN+rVV10+SOC single point with band energies, 2 runs (8 atoms, 48 k-points): 14 s (with a search for the band edges over many further k-points) and 18 s (bands at 11 k-points) on 16 vCPUs (AMD EPYC).", "Together these used 21 vCPU-minutes."]}}